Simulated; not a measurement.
{"formula": "CsBaVTe4", "space_group": "P2_1/m", "property": "orbital make-up of the electronic states", "method": {"name": "r²SCAN+rVV10, with Löwdin's projections of the states", "program": "our DFT code", "known_error": "In our tests on 61 crystals, our DFT code and VASP agreed within 0.05 eV on a centre and 1 point on a share nine times in ten, but another choice of orbitals often changes a share by 10 to 60% of itself, and typically moves a centre by 0.1 eV, or by 0.3 for an early metal's d and 0.7 for a metal's p."}, "notes": ["Our DFT code projects the states on free atoms' orbitals, made orthogonal by Löwdin's method, and our own script averages over energy, so counts and shares are approximate.", "A shell's centre is the mean energy of the middle 80% of its filled states, over all its element's atoms, and its marks are the means around their 10% and 90% points. Its count includes its share of the bonds, so a formally empty shell has one too.", "Energies are from the valence-band top, and states are counted down to −17 eV. A shell may have gaps between its marks, so its centre is a mean and needn't be a level. Weight in a distant band can pull a mark far out, and the centre too.", "The shares of the highest filled and the lowest empty state are means over any states that are degenerate with them. Those within 0.3 eV can differ, since a flatter band nearby can outweigh that state.", "The rest of the states lies in shells that aren't named, such as most elements' outer s, or in no orbital, as between the atoms. Most metals' empty p shells aren't projected on, so their neighbours' counts and shares take in part of that weight.", "The empty d shell of Ba is projected on for the shares, and not for the counts.", "The empty d shell of Cs isn't projected on, so the other atoms' shares take in part of that weight.", "The d shell of Ba is wide enough to take in part of the neighbours' states, so its weight in the filled states can be too high.", "These states are calculated without spin–orbit coupling, which would split Ba 5p, Cs 5p and Te 5p.", "The remaining notes are on the crystal's structure and ground state.", "Without spin–orbit coupling, a narrow gap in r²SCAN+rVV10 of a compound of Sb, Te, Hg or Tl can be too wide as well as too narrow."], "values": {"filled_shells": {"Cs 5p": {"electrons_per_atom": 6.0, "centre_eV": -8.55, "lower_mark_eV": -8.6, "upper_mark_eV": -8.5}, "Ba 5p": {"electrons_per_atom": 6.0, "centre_eV": -13.41, "lower_mark_eV": -13.5, "upper_mark_eV": -13.0}, "V 3d": {"electrons_per_atom": 3.8, "centre_eV": -2.16, "lower_mark_eV": -3.9, "upper_mark_eV": -1.5}, "Te 5s": {"electrons_per_atom": 1.8, "centre_eV": -10.56, "lower_mark_eV": -11.1, "upper_mark_eV": -9.5}, "Te 5p": {"electrons_per_atom": 4.7, "centre_eV": -2.05, "lower_mark_eV": -3.3, "upper_mark_eV": -0.7}}, "shares_within_0.3_eV_of_the_valence_band_top_percent": {"Te 5p": 90, "V 3d": 5, "Ba 5d": 3, "the rest": 2}, "shares_within_0.3_eV_of_the_conduction_band_bottom_percent": {"V 3d": 71, "Te 5p": 21, "Ba 5d": 4, "Te 5s": 1, "the rest": 4}, "shares_of_the_highest_filled_state_percent": {"Te 5p": 93, "V 3d": 4, "Ba 5d": 2, "the rest": 1}, "shares_of_the_lowest_empty_state_percent": {"V 3d": 75, "Te 5p": 15, "Ba 5d": 5, "the rest": 5}}, "structure": {"cell": {"a": 7.117, "b": 7.575, "c": 10.64, "beta": 108.09}, "sites": [["Cs", "2e", 0.2311, 0.25, 0.4054], ["Ba", "2e", 0.6821, 0.25, 0.9724], ["V", "2e", 0.1259, 0.25, 0.7931], ["Te", "2e", 0.1923, 0.25, 0.0398], ["Te", "2e", 0.7706, 0.25, 0.6657], ["Te", "4f", 0.2925, 0.5093, 0.7325]], "relaxed_in": "r²SCAN+rVV10", "starting_structure": "a calculated one from the Alexandria database"}, "ground_state": {"method": "r²SCAN+rVV10", "program": "our DFT code", "energy_above_hull_meV_per_atom": 65, "magnetic_order": "none"}, "notes_on_the_results": {"notes": ["The highest energy at which Cs 5p holds most of the states is −8.43 eV, and the next band begins 4.50 eV above that. The highest energy at which Ba 5p holds most of the states is −13.28 eV, and the next band begins 1.90 eV above that."]}, "run_times": {"this_property": ["Our DFT code, r²SCAN+rVV10 single point with density of states, 2 runs (14 atoms, 60 k-points, 384-point k-mesh for the density of states): 91 to 92 s each on 16 vCPUs (Intel Xeon).", "Of these, the runs added for the analysis of the shells (methods run: r²SCAN+rVV10) used 24 vCPU-minutes.", "Of these, the runs added for the analysis of the band edges (methods run: r²SCAN+rVV10) used 25 vCPU-minutes.", "A calculation may also rest on runs that weren't added for it."]}}